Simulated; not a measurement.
{"material": "amorphous MgO on InAs", "family": "amorphous insulators on silicon, germanium and other cubic channels", "design": {"channel": "InAs", "host": "Mg", "guest": null, "share": 0.5, "nitrogen": 0}, "what": "one periodic stack of amorphous MgO and InAs(001), with two interfaces", "formula": "In48Mg98As40O110", "method": "A stack is periodic, with two abrupt interfaces on InAs(001), and has no native oxide, interlayer, hydrogen or fixed charge. Both of the channel's faces end in In. The insulator has just enough extra anions to take the electrons of the faces' cut bonds. The insulator was melted and quenched between the faces by the learned potential PET-MAD, with every mass set to 25 u, under restraints that keep the channel whole, its back bonds free of anions, the anions apart and the film unpolarised. Then r²SCAN relaxed it for up to about eight steps at one k-point, with the channel's inner planes held, and lined up the two sides by the potentials at their atoms. The insulator's edges are medians over 6 cells of the glass alone, which PET-MAD quenched and r²SCAN relaxed. They are from PBE0 with 1/ε∞ of exact exchange, in one snapshot of PET-MAD's zero-point and 300 K vibrations. The channel's edges are HSE06's at r²SCAN's lattice, with the valence edge raised as spin–orbit coupling raises r²SCAN's. The code is our DFT code, but for the channel's lattice and spin–orbit shift and the glass's ε∞, which are VASP's.", "check_against_measurements": {"summary": "This method failed its check, against internal photoemission from one group on 12 channels and photoemission from seven groups on silicon. Between channels, a change in the insulator's conduction edge over the channel's valence edge was 0.68 eV off (root mean square), where 0.5 was allowed and predicting no change gives 0.70. A change of insulator was 0.69 eV off for electrons, against 0.64, and 0.87 for holes, against 0.92. Without silica, both were about twice as far off as predicting no change. Against internal photoemission, the conduction edges of insulators other than silica lay 0.5 eV too low on silicon, on average, and 0.5 eV too high on germanium. Barriers for holes were 0.7 eV too high on average, and Al₂O₃'s and HfO₂'s on silicon 0.9 to 2.3 eV too high. Nine of the alloy channels weren't compared, SiGe among them. The channel's gap, which the barrier for electrons subtracts, is unchecked, as are the density, the permittivity and the bonds.", "properties": {}}, "caveats": ["The potential feels no long-range field, and it sets where the ions near the interface end up, and so the interface's dipole. Melting eight pairs again in r²SCAN moved their mean barriers by up to 0.7 eV, and the standard errors leave that out.", "A stack has a gap if r²SCAN gives it over 0.3 eV at its one k-point. The others are averaged in, and the mean is unsound if they are the majority.", "By our own rule, a cell is partly crystallised if its cations' strongest Bragg peak is over half a perfect crystal's. Glassy ones have 0.15 to 0.4 of it, and some lie between.", "The hybrid's gaps of these glasses can miss those of real films by about 2 eV either way. Silica's is 9.9 eV against a measured 8.9 (Afanas'ev and Stesmans, 2000)."], "this_stack": {"electron_barrier_ev": 3.259, "hole_barrier_ev": 2.166, "r2scan_gap_at_one_k_point_ev": 0.847}, "mean_of_all_stacks": {"electron_barrier_ev": 2.989, "hole_barrier_ev": 2.435, "percent_with_a_gap": 100.0}, "partly_crystallised": false, "strongest_bragg_peak_of_the_cations": 0.221, "mean_atom_of_the_channel_faces": {"bonds_to_insulator_anions": 2.062, "bonds_to_insulator_cations": 0.438, "bonds_along_the_face": 0.0, "share_with_under_four_bonds": 0.062}, "largest_force_left_ev_angstrom": 0.18, "quench_ps": 13.8, "structure_from_learned_potential": {"lattice_angstrom": [[12.219, 0.0, 0.0], [0.0, 12.219, 0.0], [0.0, 0.0, 34.826]], "sites_fractional": [["In", 0.9987, 0.0154, 0.4441], ["In", 0.2259, 0.3113, 0.45], ["In", 0.0423, 0.5134, 0.4247], ["In", 0.2513, 0.7659, 0.4384], ["In", 0.5006, 0.0218, 0.433], ["In", 0.7095, 0.2535, 0.4432], ["In", 0.4803, 0.4997, 0.442], ["In", 0.7996, 0.7828, 0.4365], ["As", 0.1392, 0.366, 0.3839], ["As", 0.3565, 0.1426, 0.3986], ["As", 0.1162, 0.8881, 0.3961], ["As", 0.3804, 0.639, 0.3948], ["As", 0.6083, 0.3817, 0.3948], ["As", 0.8683, 0.143, 0.4006], ["As", 0.6309, 0.8751, 0.3978], ["As", 0.881, 0.6242, 0.3913], ["In", 0.9922, 0.2439, 0.35], ["In", 0.2516, 0.0053, 0.3523], ["In", 0.0048, 0.7552, 0.3497], ["In", 0.2643, 0.5117, 0.3494], ["In", 0.4931, 0.2469, 0.3513], ["In", 0.7552, 0.0071, 0.3535], ["In", 0.5069, 0.7549, 0.3508], ["In", 0.7463, 0.4975, 0.3511], ["As", 0.125, 0.125, 0.307], ["As", 0.375, 0.375, 0.307], ["As", 0.125, 0.625, 0.307], ["As", 0.375, 0.875, 0.307], ["As", 0.625, 0.125, 0.307], ["As", 0.875, 0.375, 0.307], ["As", 0.625, 0.625, 0.307], ["As", 0.875, 0.875, 0.307], ["In", 0.0, 0.0, 0.2631], ["In", 0.25, 0.25, 0.2631], ["In", 0.0, 0.5, 0.2631], ["In", 0.25, 0.75, 0.2631], ["In", 0.5, 0.0, 0.2631], ["In", 0.75, 0.25, 0.2631], ["In", 0.5, 0.5, 0.2631], ["In", 0.75, 0.75, 0.2631], ["As", 0.125, 0.375, 0.2193], ["As", 0.375, 0.125, 0.2193], ["As", 0.125, 0.875, 0.2193], ["As", 0.375, 0.625, 0.2193], ["As", 0.625, 0.375, 0.2193], ["As", 0.875, 0.125, 0.2193], ["As", 0.625, 0.875, 0.2193], ["As", 0.875, 0.625, 0.2193], ["In", 0.0, 0.25, 0.1754], ["In", 0.25, 0.0, 0.1754], ["In", 0.0, 0.75, 0.1754], ["In", 0.25, 0.5, 0.1754], ["In", 0.5, 0.25, 0.1754], ["In", 0.75, 0.0, 0.1754], ["In", 0.5, 0.75, 0.1754], ["In", 0.75, 0.5, 0.1754], ["As", 0.125, 0.125, 0.1316], ["As", 0.375, 0.375, 0.1316], ["As", 0.125, 0.625, 0.1316], ["As", 0.375, 0.875, 0.1316], ["As", 0.625, 0.125, 0.1316], ["As", 0.875, 0.375, 0.1316], ["As", 0.625, 0.625, 0.1316], ["As", 0.875, 0.875, 0.1316], ["In", 0.0041, 0.9937, 0.0869], ["In", 0.2606, 0.243, 0.0874], ["In", 0.0029, 0.4957, 0.087], ["In", 0.2518, 0.753, 0.0872], ["In", 0.5016, 0.998, 0.0869], ["In", 0.7507, 0.2521, 0.0875], ["In", 0.4998, 0.5006, 0.0879], ["In", 0.7579, 0.7462, 0.0864], ["As", 0.1459, 0.379, 0.0445], ["As", 0.382, 0.1199, 0.0381], ["As", 0.1295, 0.8702, 0.0388], ["As", 0.4009, 0.6503, 0.0445], ["As", 0.626, 0.3806, 0.0428], ["As", 0.8834, 0.1282, 0.0454], ["As", 0.6538, 0.899, 0.0441], ["As", 0.8814, 0.6176, 0.0397], ["In", 0.0277, 0.2381, 0.0047], ["In", 0.2353, 0.0144, 0.9936], ["In", 0.0232, 0.7264, 0.9944], ["In", 0.2626, 0.5316, 0.0073], ["In", 0.5347, 0.2305, 0.9982], ["In", 0.7632, 0.0309, 0.9912], ["In", 0.5559, 0.7655, 0.0], ["In", 0.7311, 0.5197, 0.9952], ["Mg", 0.0807, 0.9732, 0.5385], ["Mg", 0.8493, 0.8596, 0.917], ["Mg", 0.8549, 0.1236, 0.5655], ["O", 0.5222, 0.2634, 0.5371], ["O", 0.6518, 0.6186, 0.5595], ["O", 0.4982, 0.7939, 0.7901], ["O", 0.3304, 0.854, 0.6129], ["Mg", 0.6658, 0.9882, 0.5673], ["O", 0.8157, 0.3311, 0.6771], ["O", 0.269, 0.9861, 0.9365], ["Mg", 0.8565, 0.8167, 0.5206], ["O", 0.0558, 0.1602, 0.896], ["O", 0.6568, 0.6562, 0.9701], ["Mg", 0.3159, 0.3426, 0.9427], ["Mg", 0.3788, 0.8139, 0.6724], ["Mg", 0.4716, 0.5797, 0.5387], ["O", 0.944, 0.1379, 0.8179], ["Mg", 0.722, 0.2897, 0.8545], ["Mg", 0.0043, 0.4628, 0.5198], ["O", 0.8195, 0.2742, 0.5795], ["Mg", 0.7321, 0.0085, 0.4889], ["Mg", 0.7797, 0.102, 0.805], ["Mg", 0.2435, 0.3673, 0.8683], ["O", 0.4795, 0.8025, 0.9485], ["O", 0.8526, 0.5461, 0.7184], ["Mg", 0.5899, 0.2096, 0.756], ["O", 0.4409, 0.5857, 0.5983], ["O", 0.106, 0.1129, 0.9749], ["Mg", 0.2154, 0.5316, 0.4911], ["O", 0.8556, 0.9337, 0.4639], ["Mg", 0.7346, 0.4325, 0.7184], ["O", 0.2206, 0.1228, 0.6175], ["Mg", 0.3839, 0.1205, 0.7829], ["O", 0.7303, 0.418, 0.946], ["Mg", 0.9031, 0.1266, 0.8742], ["O", 0.2682, 0.6888, 0.8103], ["Mg", 0.3389, 0.9915, 0.8437], ["Mg", 0.1834, 0.7612, 0.7122], ["O", 0.8552, 0.494, 0.5294], ["O", 0.0526, 0.0072, 0.7479], ["Mg", 0.1899, 0.523, 0.5705], ["O", 0.0938, 0.3429, 0.851], ["O", 0.813, 0.7254, 0.8807], ["Mg", 0.4799, 0.7555, 0.8451], ["O", 0.4729, 0.2937, 0.9478], ["Mg", 0.8254, 0.609, 0.8346], ["Mg", 0.8467, 0.5769, 0.6601], ["Mg", 0.9405, 0.8063, 0.6803], ["O", 0.7434, 0.4784, 0.8539], ["Mg", 0.2469, 0.7191, 0.867], ["Mg", 0.0263, 0.6972, 0.4907], ["Mg", 0.1184, 0.5878, 0.6467], ["O", 0.439, 0.755, 0.5384], ["O", 0.7196, 0.3469, 0.4903], ["Mg", 0.0081, 0.8533, 0.7585], ["Mg", 0.3733, 0.8869, 0.5165], ["O", 0.2578, 0.2394, 0.5043], ["O", 0.2375, 0.0821, 0.7026], ["O", 0.7012, 0.1058, 0.6723], ["O", 0.8701, 0.8115, 0.7337], ["O", 0.0514, 0.2889, 0.6315], ["Mg", 0.2091, 0.1111, 0.9035], ["Mg", 0.814, 0.2692, 0.9487], ["O", 0.4265, 0.4732, 0.6762], ["O", 0.0204, 0.8366, 0.5176], ["O", 0.1646, 0.3972, 0.9295], ["Mg", 0.7121, 0.5054, 0.5054], ["O", 0.0995, 0.0846, 0.4851], ["Mg", 0.5683, 0.0272, 0.6933], ["O", 0.3021, 0.6933, 0.9191], ["O", 0.2237, 0.5363, 0.8675], ["Mg", 0.5842, 0.4983, 0.8571], ["Mg", 0.2391, 0.4377, 0.6848], ["O", 0.6012, 0.3313, 0.6183], ["O", 0.0905, 0.3685, 0.5573], ["O", 0.0881, 0.4789, 0.6912], ["Mg", 0.6203, 0.2471, 0.6676], ["O", 0.8615, 0.6985, 0.4815], ["O", 0.3073, 0.2392, 0.8986], ["Mg", 0.4392, 0.324, 0.7104], ["Mg", 0.3391, 0.8062, 0.7805], ["Mg", 0.0278, 0.3136, 0.9042], ["Mg", 0.5361, 0.1155, 0.5178], ["O", 0.6986, 0.8809, 0.5225], ["O", 0.9471, 0.9642, 0.8919], ["Mg", 0.4831, 0.287, 0.8238], ["Mg", 0.556, 0.5798, 0.6899], ["O", 0.362, 0.3103, 0.5912], ["Mg", 0.097, 0.7077, 0.809], ["Mg", 0.222, 0.5568, 0.924], ["O", 0.7444, 0.1184, 0.8646], ["O", 0.8661, 0.4852, 0.6138], ["O", 0.0968, 0.7546, 0.8726], ["O", 0.9568, 0.3363, 0.963], ["O", 0.0934, 0.5944, 0.5274], ["O", 0.6816, 0.9623, 0.8071], ["Mg", 0.5983, 0.0726, 0.8438], ["Mg", 0.7834, 0.6698, 0.7468], ["O", 0.7183, 0.9304, 0.9412], ["O", 0.3621, 0.8486, 0.8664], ["Mg", 0.8131, 0.0145, 0.6462], ["Mg", 0.5744, 0.4046, 0.9261], ["O", 0.605, 0.7978, 0.8763], ["Mg", 0.3372, 0.8465, 0.9233], ["O", 0.8794, 0.7383, 0.5718], ["O", 0.2283, 0.471, 0.6277], ["Mg", 0.8533, 0.1767, 0.6969], ["O", 0.715, 0.1117, 0.532], ["Mg", 0.9936, 0.3484, 0.681], ["O", 0.3285, 0.4418, 0.459], ["O", 0.8066, 0.9907, 0.5918], ["O", 0.1263, 0.5943, 0.9747], ["Mg", 0.3334, 0.7184, 0.5809], ["Mg", 0.0388, 0.4705, 0.9554], ["O", 0.6906, 0.626, 0.6547], ["Mg", 0.4631, 0.194, 0.8985], ["Mg", 0.7031, 0.0839, 0.9177], ["Mg", 0.3617, 0.5968, 0.6475], ["O", 0.4943, 0.5942, 0.8266], ["Mg", 0.8193, 0.5878, 0.5717], ["O", 0.6362, 0.5835, 0.7368], ["Mg", 0.6047, 0.7683, 0.5442], ["O", 0.7328, 0.6964, 0.7999], ["Mg", 0.4382, 0.6297, 0.9364], ["Mg", 0.2042, 0.3078, 0.6088], ["O", 0.1358, 0.6399, 0.4518], ["O", 0.4425, 0.1241, 0.836], ["O", 0.653, 0.2183, 0.8068], ["Mg", 0.6569, 0.7866, 0.6732], ["Mg", 0.7915, 0.8326, 0.6034], ["Mg", 0.0842, 0.017, 0.6937], ["Mg", 0.007, 0.5895, 0.7192], ["O", 0.3198, 0.5053, 0.5349], ["Mg", 0.0026, 0.0571, 0.9351], ["O", 0.3476, 0.3883, 0.8244], ["O", 0.6104, 0.3257, 0.7169], ["O", 0.974, 0.5193, 0.9054], ["Mg", 0.5681, 0.9202, 0.768], ["O", 0.0898, 0.4161, 0.4736], ["Mg", 0.7792, 0.9417, 0.7336], ["Mg", 0.0959, 0.188, 0.8358], ["O", 0.8143, 0.0947, 0.747], ["Mg", 0.0471, 0.7559, 0.5677], ["O", 0.3192, 0.9718, 0.7853], ["O", 0.1012, 0.8999, 0.5919], ["O", 0.9466, 0.7646, 0.9457], ["O", 0.5562, 0.5585, 0.9079], ["Mg", 0.5709, 0.9034, 0.9167], ["O", 0.4602, 0.2119, 0.666], ["O", 0.094, 0.8631, 0.6801], ["O", 0.4949, 0.7096, 0.6632], ["Mg", 0.3346, 0.1142, 0.6593], ["O", 0.8555, 0.2939, 0.8916], ["O", 0.185, 0.0378, 0.8511], ["Mg", 0.3698, 0.3401, 0.535], ["Mg", 0.9578, 0.3584, 0.5919], ["Mg", 0.2916, 0.3224, 0.7784], ["O", 0.4264, 0.0174, 0.4883], ["O", 0.6703, 0.1686, 0.9693], ["O", 0.4415, 0.266, 0.768], ["Mg", 0.4801, 0.9265, 0.6124], ["O", 0.6166, 0.8312, 0.6], ["Mg", 0.6939, 0.2747, 0.5397], ["O", 0.5632, 0.3323, 0.8726], ["O", 0.8571, 0.1103, 0.9455], ["Mg", 0.9664, 0.1326, 0.7628], ["Mg", 0.1671, 0.8071, 0.6324], ["Mg", 0.4948, 0.214, 0.5928], ["O", 0.9829, 0.662, 0.6638], ["Mg", 0.0529, 0.1285, 0.619], ["O", 0.801, 0.8566, 0.658], ["Mg", 0.8295, 0.4495, 0.9001], ["Mg", 0.2411, 0.9815, 0.5907], ["O", 0.1729, 0.6755, 0.5947], ["O", 0.0796, 0.7049, 0.7486], ["O", 0.2028, 0.1842, 0.7852], ["Mg", 0.4533, 0.4117, 0.6219], ["O", 0.9809, 0.6021, 0.8252], ["O", 0.2456, 0.688, 0.6673], ["Mg", 0.1019, 0.2225, 0.5281], ["Mg", 0.7608, 0.3637, 0.6222], ["Mg", 0.1685, 0.2075, 0.7292], ["Mg", 0.5848, 0.6582, 0.6123], ["O", 0.6357, 0.891, 0.7165], ["O", 0.2731, 0.3316, 0.7222], ["O", 0.5506, 0.0553, 0.9002], ["O", 0.3519, 0.4983, 0.9567], ["O", 0.5585, 0.5475, 0.4906], ["Mg", 0.3477, 0.9831, 0.7259], ["Mg", 0.6685, 0.6805, 0.9107], ["Mg", 0.1601, 0.0058, 0.7917], ["O", 0.2499, 0.9727, 0.535], ["O", 0.4999, 0.0583, 0.7449], ["O", 0.323, 0.8275, 0.7246], ["Mg", 0.0634, 0.4988, 0.8548], ["Mg", 0.7176, 0.8193, 0.8364], ["O", 0.017, 0.1194, 0.5608], ["Mg", 0.5802, 0.6539, 0.7835], ["O", 0.5162, 0.0499, 0.5762], ["Mg", 0.3384, 0.5486, 0.8262], ["O", 0.6265, 0.1075, 0.4615], ["Mg", 0.9726, 0.6835, 0.8959], ["O", 0.4368, 0.9719, 0.6663], ["Mg", 0.0695, 0.9088, 0.8602], ["O", 0.0082, 0.2325, 0.7207], ["O", 0.954, 0.0747, 0.6619], ["O", 0.081, 0.8693, 0.8064], ["Mg", 0.2674, 0.0795, 0.4946]]}, "structure_after_r2scan": {"lattice_angstrom": [[12.219, 0.0, 0.0], [0.0, 12.219, 0.0], [0.0, 0.0, 34.826]], "sites_fractional": [["In", 0.9855, 0.0105, 0.4473], ["In", 0.2079, 0.3077, 0.4514], ["In", 0.0229, 0.5047, 0.4254], ["In", 0.2202, 0.7337, 0.4184], ["In", 0.4887, 0.0174, 0.4324], ["In", 0.7051, 0.2496, 0.4426], ["In", 0.4683, 0.483, 0.4455], ["In", 0.7851, 0.7789, 0.4384], ["As", 0.1305, 0.3655, 0.3846], ["As", 0.3498, 0.1429, 0.3985], ["As", 0.1056, 0.8938, 0.3945], ["As", 0.3855, 0.6281, 0.3941], ["As", 0.601, 0.3795, 0.3953], ["As", 0.8651, 0.1399, 0.4011], ["As", 0.6228, 0.8733, 0.3986], ["As", 0.8696, 0.6235, 0.3924], ["In", 0.9889, 0.2407, 0.35], ["In", 0.2519, 0.0055, 0.3515], ["In", 0.9964, 0.7486, 0.3494], ["In", 0.2587, 0.505, 0.3492], ["In", 0.49, 0.2435, 0.3513], ["In", 0.7508, 0.0038, 0.3542], ["In", 0.5056, 0.7547, 0.35], ["In", 0.7412, 0.4931, 0.3512], ["As", 0.125, 0.125, 0.307], ["As", 0.375, 0.375, 0.307], ["As", 0.125, 0.625, 0.307], ["As", 0.375, 0.875, 0.307], ["As", 0.625, 0.125, 0.307], ["As", 0.875, 0.375, 0.307], ["As", 0.625, 0.625, 0.307], ["As", 0.875, 0.875, 0.307], ["In", 0.0, 0.0, 0.2631], ["In", 0.25, 0.25, 0.2631], ["In", 0.0, 0.5, 0.2631], ["In", 0.25, 0.75, 0.2631], ["In", 0.5, 0.0, 0.2631], ["In", 0.75, 0.25, 0.2631], ["In", 0.5, 0.5, 0.2631], ["In", 0.75, 0.75, 0.2631], ["As", 0.125, 0.375, 0.2193], ["As", 0.375, 0.125, 0.2193], ["As", 0.125, 0.875, 0.2193], ["As", 0.375, 0.625, 0.2193], ["As", 0.625, 0.375, 0.2193], ["As", 0.875, 0.125, 0.2193], ["As", 0.625, 0.875, 0.2193], ["As", 0.875, 0.625, 0.2193], ["In", 0.0, 0.25, 0.1754], ["In", 0.25, 0.0, 0.1754], ["In", 0.0, 0.75, 0.1754], ["In", 0.25, 0.5, 0.1754], ["In", 0.5, 0.25, 0.1754], ["In", 0.75, 0.0, 0.1754], ["In", 0.5, 0.75, 0.1754], ["In", 0.75, 0.5, 0.1754], ["As", 0.125, 0.125, 0.1316], ["As", 0.375, 0.375, 0.1316], ["As", 0.125, 0.625, 0.1316], ["As", 0.375, 0.875, 0.1316], ["As", 0.625, 0.125, 0.1316], ["As", 0.875, 0.375, 0.1316], ["As", 0.625, 0.625, 0.1316], ["As", 0.875, 0.875, 0.1316], ["In", 0.0027, 0.9941, 0.0867], ["In", 0.2586, 0.2433, 0.0877], ["In", 0.0003, 0.4969, 0.0868], ["In", 0.2499, 0.7536, 0.087], ["In", 0.4997, 0.9983, 0.087], ["In", 0.7478, 0.2539, 0.0877], ["In", 0.497, 0.5021, 0.0877], ["In", 0.7567, 0.7452, 0.0866], ["As", 0.1385, 0.3747, 0.0455], ["As", 0.3726, 0.1149, 0.0394], ["As", 0.1218, 0.8659, 0.0394], ["As", 0.3944, 0.6477, 0.0444], ["As", 0.6194, 0.3777, 0.0436], ["As", 0.8739, 0.1238, 0.0472], ["As", 0.6481, 0.8943, 0.0454], ["As", 0.8723, 0.6134, 0.0404], ["In", 0.0145, 0.2355, 0.0064], ["In", 0.2227, 0.0126, 0.9949], ["In", 0.011, 0.7234, 0.9949], ["In", 0.2506, 0.5285, 0.0089], ["In", 0.5216, 0.2279, 0.0003], ["In", 0.7507, 0.0258, 0.993], ["In", 0.548, 0.7637, 0.0004], ["In", 0.7196, 0.5169, 0.9954], ["Mg", 0.0688, 0.9678, 0.5405], ["Mg", 0.8309, 0.8521, 0.9189], ["Mg", 0.8363, 0.1149, 0.5656], ["O", 0.5056, 0.259, 0.5355], ["O", 0.6302, 0.6127, 0.5603], ["O", 0.4791, 0.7865, 0.792], ["O", 0.31, 0.8522, 0.6159], ["Mg", 0.6442, 0.9765, 0.5658], ["O", 0.7911, 0.3203, 0.6789], ["O", 0.252, 0.9827, 0.9382], ["Mg", 0.8406, 0.8102, 0.5224], ["O", 0.0383, 0.1548, 0.8987], ["O", 0.6473, 0.6539, 0.9709], ["Mg", 0.2989, 0.3365, 0.9455], ["Mg", 0.3575, 0.8005, 0.6739], ["Mg", 0.4531, 0.5738, 0.5416], ["O", 0.9245, 0.1294, 0.8198], ["Mg", 0.7041, 0.2796, 0.8567], ["Mg", 0.9867, 0.4605, 0.5209], ["O", 0.8009, 0.2648, 0.5799], ["Mg", 0.7173, 0.0015, 0.4882], ["Mg", 0.76, 0.0897, 0.807], ["Mg", 0.2263, 0.3612, 0.8711], ["O", 0.4624, 0.7982, 0.9512], ["O", 0.831, 0.537, 0.7199], ["Mg", 0.5702, 0.1982, 0.7589], ["O", 0.414, 0.6089, 0.5962], ["O", 0.0885, 0.1054, 0.9787], ["Mg", 0.2007, 0.5262, 0.4916], ["O", 0.8429, 0.9298, 0.4646], ["Mg", 0.7099, 0.426, 0.7199], ["O", 0.1951, 0.1197, 0.6227], ["Mg", 0.3656, 0.1098, 0.7853], ["O", 0.7137, 0.4128, 0.9478], ["Mg", 0.8858, 0.1184, 0.876], ["O", 0.2494, 0.683, 0.813], ["Mg", 0.3179, 0.9815, 0.8451], ["Mg", 0.1636, 0.7501, 0.7132], ["O", 0.837, 0.4898, 0.5315], ["O", 0.0322, 0.9973, 0.749], ["Mg", 0.1741, 0.5179, 0.5708], ["O", 0.0771, 0.3368, 0.8535], ["O", 0.7951, 0.7194, 0.8822], ["Mg", 0.461, 0.7489, 0.8467], ["O", 0.4556, 0.2878, 0.9505], ["Mg", 0.8061, 0.6036, 0.8358], ["Mg", 0.8245, 0.5672, 0.6613], ["Mg", 0.9225, 0.7987, 0.6803], ["O", 0.7239, 0.4753, 0.8563], ["Mg", 0.229, 0.7125, 0.8698], ["Mg", 0.0135, 0.6949, 0.4909], ["Mg", 0.0949, 0.5777, 0.6474], ["O", 0.4225, 0.7707, 0.5385], ["O", 0.7041, 0.3408, 0.4907], ["Mg", 0.9878, 0.8437, 0.7596], ["Mg", 0.3901, 0.9287, 0.534], ["O", 0.24, 0.2372, 0.5052], ["O", 0.2188, 0.0775, 0.7062], ["O", 0.6771, 0.0924, 0.6753], ["O", 0.8524, 0.7995, 0.7338], ["O", 0.0269, 0.2852, 0.6326], ["Mg", 0.1919, 0.105, 0.9038], ["Mg", 0.798, 0.2646, 0.9509], ["O", 0.4062, 0.4696, 0.6769], ["O", 0.0054, 0.8324, 0.5189], ["O", 0.1479, 0.3915, 0.9332], ["Mg", 0.6946, 0.5001, 0.5071], ["O", 0.0875, 0.0768, 0.4876], ["Mg", 0.5513, 0.0094, 0.6976], ["O", 0.2828, 0.6886, 0.9229], ["O", 0.2066, 0.5305, 0.8703], ["Mg", 0.5644, 0.4906, 0.859], ["Mg", 0.219, 0.4359, 0.6886], ["O", 0.5821, 0.3025, 0.6192], ["O", 0.0713, 0.3635, 0.5581], ["O", 0.0661, 0.4715, 0.6923], ["Mg", 0.5976, 0.2332, 0.6712], ["O", 0.8491, 0.6944, 0.4826], ["O", 0.2891, 0.2336, 0.9016], ["Mg", 0.4181, 0.3214, 0.7171], ["Mg", 0.3208, 0.7974, 0.7814], ["Mg", 0.0096, 0.3082, 0.906], ["Mg", 0.5305, 0.1232, 0.5099], ["O", 0.6824, 0.873, 0.5208], ["O", 0.9294, 0.9583, 0.8953], ["Mg", 0.465, 0.278, 0.8264], ["Mg", 0.5317, 0.5785, 0.6897], ["O", 0.3427, 0.2926, 0.5922], ["Mg", 0.0783, 0.7018, 0.8109], ["Mg", 0.2052, 0.5509, 0.9265], ["O", 0.7269, 0.1121, 0.8678], ["O", 0.841, 0.4743, 0.6154], ["O", 0.0803, 0.7508, 0.8758], ["O", 0.9383, 0.3338, 0.9667], ["O", 0.0801, 0.5901, 0.5269], ["O", 0.6592, 0.9546, 0.8126], ["Mg", 0.5792, 0.0659, 0.8471], ["Mg", 0.7623, 0.6621, 0.7477], ["O", 0.7011, 0.9243, 0.944], ["O", 0.3454, 0.8416, 0.8692], ["Mg", 0.7908, 0.011, 0.6462], ["Mg", 0.557, 0.3978, 0.9281], ["O", 0.5858, 0.788, 0.8786], ["Mg", 0.3199, 0.8421, 0.9255], ["O", 0.8596, 0.7323, 0.5735], ["O", 0.2096, 0.4611, 0.629], ["Mg", 0.8327, 0.1691, 0.6995], ["O", 0.6931, 0.1051, 0.5314], ["Mg", 0.9709, 0.3412, 0.6827], ["O", 0.3095, 0.4407, 0.4579], ["O", 0.7837, 0.9846, 0.5919], ["O", 0.1111, 0.5882, 0.9781], ["Mg", 0.3135, 0.7276, 0.5792], ["Mg", 0.0218, 0.4662, 0.9578], ["O", 0.6724, 0.6208, 0.6547], ["Mg", 0.4438, 0.1859, 0.9009], ["Mg", 0.6854, 0.078, 0.9205], ["Mg", 0.3296, 0.5752, 0.6413], ["O", 0.4751, 0.5872, 0.8287], ["Mg", 0.7953, 0.5812, 0.5743], ["O", 0.6132, 0.5756, 0.7372], ["Mg", 0.586, 0.762, 0.5433], ["O", 0.7125, 0.6889, 0.8011], ["Mg", 0.4209, 0.6253, 0.9382], ["Mg", 0.1817, 0.3, 0.6108], ["O", 0.1217, 0.6347, 0.4513], ["O", 0.4217, 0.1154, 0.8394], ["O", 0.6322, 0.2077, 0.8098], ["Mg", 0.6406, 0.7767, 0.6766], ["Mg", 0.7704, 0.8261, 0.6053], ["Mg", 0.0667, 0.0092, 0.695], ["Mg", 0.985, 0.5827, 0.7204], ["O", 0.3037, 0.4949, 0.5354], ["Mg", 0.9866, 0.0516, 0.9377], ["O", 0.3304, 0.3811, 0.8278], ["O", 0.5888, 0.3151, 0.7201], ["O", 0.9573, 0.5117, 0.9079], ["Mg", 0.555, 0.9115, 0.7714], ["O", 0.0711, 0.4129, 0.4741], ["Mg", 0.7669, 0.9329, 0.7289], ["Mg", 0.0761, 0.1822, 0.8369], ["O", 0.7941, 0.0826, 0.7489], ["Mg", 0.0278, 0.7499, 0.5693], ["O", 0.2979, 0.9627, 0.7873], ["O", 0.0847, 0.8912, 0.593], ["O", 0.9279, 0.7552, 0.9473], ["O", 0.5379, 0.551, 0.9104], ["Mg", 0.5541, 0.8961, 0.9182], ["O", 0.4271, 0.2254, 0.6698], ["O", 0.0763, 0.8545, 0.6811], ["O", 0.487, 0.7173, 0.6647], ["Mg", 0.314, 0.1131, 0.6629], ["O", 0.8383, 0.2881, 0.8942], ["O", 0.1647, 0.0291, 0.853], ["Mg", 0.3512, 0.3339, 0.537], ["Mg", 0.9361, 0.3541, 0.5923], ["Mg", 0.2703, 0.3128, 0.7828], ["O", 0.4134, 0.0237, 0.4876], ["O", 0.6566, 0.1637, 0.9728], ["O", 0.4207, 0.2558, 0.7715], ["Mg", 0.4641, 0.9144, 0.6165], ["O", 0.6006, 0.8287, 0.5988], ["Mg", 0.6795, 0.2701, 0.5405], ["O", 0.5456, 0.3242, 0.8752], ["O", 0.8422, 0.1058, 0.949], ["Mg", 0.946, 0.1222, 0.7644], ["Mg", 0.1491, 0.7974, 0.6338], ["Mg", 0.4772, 0.1978, 0.587], ["O", 0.961, 0.6534, 0.6644], ["Mg", 0.0282, 0.126, 0.6215], ["O", 0.7809, 0.8547, 0.6603], ["Mg", 0.812, 0.4439, 0.9013], ["Mg", 0.2188, 0.9806, 0.5958], ["O", 0.153, 0.6675, 0.5959], ["O", 0.0611, 0.6956, 0.7506], ["O", 0.1801, 0.1765, 0.788], ["Mg", 0.4303, 0.3575, 0.6346], ["O", 0.9627, 0.5981, 0.8294], ["O", 0.2277, 0.6746, 0.6686], ["Mg", 0.0854, 0.2161, 0.53], ["Mg", 0.7397, 0.3478, 0.624], ["Mg", 0.1477, 0.2034, 0.7319], ["Mg", 0.5617, 0.661, 0.6134], ["O", 0.6203, 0.8785, 0.7204], ["O", 0.2516, 0.3318, 0.7271], ["O", 0.5329, 0.0494, 0.9039], ["O", 0.3372, 0.4926, 0.959], ["O", 0.5405, 0.5399, 0.4933], ["Mg", 0.3282, 0.9745, 0.7273], ["Mg", 0.6523, 0.6707, 0.911], ["Mg", 0.1385, 0.997, 0.7932], ["O", 0.2397, 0.9835, 0.5404], ["O", 0.4827, 0.0485, 0.7478], ["O", 0.3015, 0.8191, 0.7258], ["Mg", 0.0473, 0.4929, 0.8569], ["Mg", 0.6976, 0.8112, 0.8384], ["O", 0.9988, 0.1126, 0.5623], ["Mg", 0.5597, 0.6457, 0.7845], ["O", 0.4864, 0.0269, 0.5723], ["Mg", 0.3195, 0.5418, 0.828], ["O", 0.6172, 0.104, 0.4591], ["Mg", 0.9544, 0.6764, 0.8963], ["O", 0.4183, 0.9715, 0.6689], ["Mg", 0.0493, 0.9029, 0.8624], ["O", 0.9867, 0.2251, 0.7227], ["O", 0.9312, 0.0676, 0.6638], ["O", 0.0546, 0.8623, 0.8086], ["Mg", 0.2538, 0.0769, 0.496]]}, "definitions": "The barrier for holes is the channel's valence edge less the insulator's, and that for electrons is the insulator's conduction edge less the channel's. By our own rule, the glass's valence edge passes over one filled level for every 20 anions, which in oxides usually puts it 0.2 to 0.7 eV under the highest, and with nitrogen can put it further. Its conduction edge passes over up to as many empty levels that are spread over fewer than ten atoms.", "run_times": ["r²SCAN and HSE06 on the channel's crystal in our DFT code (8 atoms): 52 s on 16 vCPUs (AMD EPYC).", "melt, quench and vibrations of the glass with PET-MAD, 6 runs (132 atoms): 2,167 to 2,276 s each on 4 vCPUs (AMD EPYC).", "r²SCAN relaxation of the glass in our DFT code, 6 runs (132 atoms): 111 to 925 s each on 16 vCPUs (AMD EPYC, Intel Xeon).", "levels of the glass in our DFT code, once with HSE06 and twice with dielectric-dependent PBE0, 6 runs (132 atoms): 323 to 548 s each on 16 vCPUs (AMD EPYC).", "melt and quench of the insulator on the channel with PET-MAD, 10 runs (296 atoms): 781 to 3,601 s each on 16 vCPUs (AMD EPYC, Intel Xeon).", "r²SCAN relaxation of the stack in our DFT code, 10 runs (296 atoms): 312 to 749 s each on 16 vCPUs (AMD EPYC, Intel Xeon)."]}